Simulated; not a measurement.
{"formula": "C10H4O2S4", "space_group": "P-1", "property": "orbital make-up of the electronic states", "method": {"name": "r²SCAN+rVV10, with Löwdin's projections of the states", "program": "our DFT code", "known_error": "In our tests on 61 crystals, our DFT code and VASP agreed within 0.05 eV on a centre and 1 point on a share nine times in ten, but another choice of orbitals often changes a share by 10 to 60% of itself, and typically moves a centre by 0.1 eV, or by 0.3 for an early metal's d and 0.7 for a metal's p."}, "notes": ["Our DFT code projects the states on free atoms' orbitals, made orthogonal by Löwdin's method, and our own script averages over energy, so counts and shares are approximate.", "A shell's centre is the mean energy of the middle 80% of its filled states, over all its element's atoms, and its marks are the means around their 10% and 90% points. Its count includes its share of the bonds, so a formally empty shell has one too.", "Energies are from the valence-band top, and states are counted down to −12 eV. A shell may have gaps between its marks, so its centre is a mean and needn't be a level. Weight in a distant band can pull a mark far out, and the centre too.", "The shares of the highest filled and the lowest empty state are means over any states that are degenerate with them. Those within 0.3 eV can differ, since a flatter band nearby can outweigh that state.", "The rest of the states lies in shells that aren't named, such as most elements' outer s, or in no orbital, as between the atoms."], "caution": "Some of these results are doubtful; see the notes after them.", "structure": {"cell": {"a": 7.101, "b": 8.164, "c": 9.364, "alpha": 82.61, "beta": 79.94, "gamma": 70.72}, "sites": [["C", "2i", 0.2224, 0.4179, 0.3132], ["C", "2i", 0.2252, 0.2855, 0.2321], ["C", "2i", 0.2352, 0.5755, 0.2434], ["C", "2i", 0.2372, 0.311, 0.0816], ["C", "2i", 0.2457, 0.6027, 0.0928], ["C", "2i", 0.2454, 0.4703, 0.0116], ["C", "2i", 0.2558, 0.7714, 0.0201], ["C", "2i", 0.2527, 0.8022, 0.8604], ["C", "2i", 0.2569, 0.4982, 0.8522], ["C", "2i", 0.2653, 0.6693, 0.7803], ["H", "2i", 0.2123, 0.3972, 0.4307], ["H", "2i", 0.2184, 0.1609, 0.285], ["H", "2i", 0.2381, 0.6799, 0.3029], ["H", "2i", 0.2411, 0.2076, 0.0184], ["O", "2i", 0.266, 0.8869, 0.0871], ["O", "2i", 0.2585, 0.3858, 0.7765], ["S", "2i", 0.1459, 0.0642, 0.6114], ["S", "2i", 0.2487, 0.0168, 0.8078], ["S", "2i", 0.279, 0.6587, 0.593], ["S", "2i", 0.3645, 0.8681, 0.4991]], "relaxed_in": "r²SCAN+rVV10", "starting_structure": "a measured one from the Crystallography Open Database"}, "values": {"filled_shells": {"C 2p": {"electrons_per_atom": 2.6, "centre_eV": -5.48, "lower_mark_eV": -9.9, "upper_mark_eV": -1.7}, "H 1s": {"electrons_per_atom": 0.7, "centre_eV": -6.16, "lower_mark_eV": -10.2, "upper_mark_eV": -3.7}, "O 2p": {"electrons_per_atom": 4.5, "centre_eV": -3.99, "lower_mark_eV": -7.1, "upper_mark_eV": -1.3}, "S 3p": {"electrons_per_atom": 3.8, "centre_eV": -3.46, "lower_mark_eV": -7.0, "upper_mark_eV": -0.6}}, "shares_within_0.3_eV_of_the_valence_band_top_percent": {"S 3p": 79, "C 2p": 16, "O 2p": 1, "the rest": 3}, "shares_within_0.3_eV_of_the_conduction_band_bottom_percent": {"C 2p": 58, "O 2p": 30, "S 3p": 9, "the rest": 3}, "shares_of_the_highest_filled_state_percent": {"S 3p": 82, "C 2p": 15, "O 2p": 1, "the rest": 3}, "shares_of_the_lowest_empty_state_percent": {"C 2p": 60, "O 2p": 30, "S 3p": 7, "the rest": 3}}, "ground_state": {"method": "r²SCAN+rVV10", "program": "our DFT code", "energy_above_hull_meV_per_atom": 259, "magnetic_order": "none"}, "notes_on_the_results": {"notes": ["What a shell has below the lowest energy that is counted, as in the 2s bands of N, O and F, is left out, so its count can be short. That limit may run through a band here, so the marks and centres of H 1s may depend on it.", "The remaining notes are on the crystal's structure and ground state.", "In our tests on crystals of molecules, so narrow a gap in r²SCAN+rVV10 was typically 25 to 40% narrower than HSE06's, which may itself be too narrow."]}, "run_times": {"this_property": ["Our DFT code, r²SCAN+rVV10 single point with density of states (40 atoms, 48 k-points, 432-point k-mesh for the density of states): 3.5 min on 16 vCPUs (Intel Xeon)."]}}